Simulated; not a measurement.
{"formula": "As2Se3", "space_group": "C2/m", "property": "a dopant's or impurity's charge states, levels and formation energy", "of": {"defect": "F on Se's site", "site": ["Se", "4i", 0.2728, 0, 0.3345]}, "series": ["Guests on Se's site in As2Se3 (C2/m)", "F on Se's site in different crystals"], "results": {"r²SCAN+rVV10": {"method": {"name": "r²SCAN+rVV10 supercell at one k-point, searched from several starting structures in PBEsol, corrected for its size, and set against HSE06's band edges, with the energies of the states that are stable or nearly so from a larger supercell of 100 atoms at four k-points", "program": "VASP 6.6.1 for the supercells and the alignment of the band edges, and our DFT code for the host's permittivities, gap in HSE06 and competing phases, with our own scripts for the search, the relaxations and the size correction", "known_error": "As it's run here, 16 levels of single donors were 0.12 eV from measured ones on average, or 39% of their mean depth. It gave no value for 4 more, which may be the harder ones. For impurities of all sorts it missed our pass mark in Ge, since it lacked over a fifth of the levels and it often mistook the change from one guest to another: 29 levels were 24% of the gap off on average, and mostly too high. The tests of the method as it's run here weren't blind: the calculation, and our rules for which values count, were refined after results on those cases had been seen, though nothing was fitted to them. With earlier builds and no larger supercell, a blind test missed our pass mark on 20 donors, whose depths were 0.15 eV from measured ones on average (75% of the mean depth). Formation energies were checked only for 8 interstitial 3d metals in Si, and were 0.43 eV (16%) from measured ones on average, and mostly too low.", "formation_energies": "They are VASP's, all raised by 0.01 eV, which is our DFT code's difference from it on single points at a charge of +1, each with its own elements. That is because VASP's PAW files here are lighter."}, "values": {"host_band_gap_in_HSE06_eV": 1.06, "stable_charges": [1, -1], "transition_levels": [{"charges": "+1/-1", "above_valence_band_eV": 0.6, "below_conduction_band_eV": 0.46}], "formation_energy_with_fermi_level_at_valence_band_top_eV": {"+1": 0.19, "0": 1.13, "-1": 1.39}, "formation_energy_with_fermi_level_in_mid_gap_eV": 0.72, "growth_for_these_energies": {"favours_the_defect": "most", "chemical_potentials_from_elements_at_0_K_eV": {"F": -3.07, "Se": -0.2}, "in_equilibrium_with": ["elemental As", "solid AsF₃ from the Materials Project"]}, "capture_of_a_carrier": {"check_of_the_relaxation_energy": {"method": "r²SCAN+rVV10 in VASP, on its own structures, corrected for each cell's size", "in_the_first_supercell_at_one_k_point_eV": 0.57, "in_100_atoms_with_four_k_points_eV": 0.48, "note": "If the defect's level is nearly degenerate, those four can hide a real Jahn–Teller distortion, and that cell's value may itself be too low."}, "charge_before": 0, "captures": "electron", "zero_phonon_line_eV": 0.81, "relaxation_energy_eV": 0.57, "mean_phonon_energy_meV": null, "huang_rhys_factor": null, "classical_barrier_to_nonradiative_capture_eV": 0.03, "emission_peak_if_radiative_eV": null, "emission_width_at_300_K_eV": null}}, "bader_charges": {"method": "Bader's partition of r²SCAN+rVV10's density in our DFT code, on VASP's structures and spins, in units of e. They are usually much smaller than formal charges.", "by_the_cell's_charge": {"+1": {"atom_that_it_replaces": -0.42, "nearest_neighbours": [{"element": "As", "count": 1, "mean_charge": 1.01, "in_the_perfect_crystal": 0.54}]}, "−1": {"guest": -0.73, "atom_that_it_replaces": -0.42, "nearest_neighbours": [{"element": "As", "count": 1, "mean_charge": 0.95, "in_the_perfect_crystal": 0.54}]}}}, "second_code": {"method": "Our DFT code repeated the stable states in r²SCAN+rVV10 as single points on VASP's structures and spins, with its own PAW files and its own energies of the elements. It then searched each for a lower electronic state, with the spin free and the atoms held. The structures, the band edges, any change in a larger supercell and any hydrogen-like estimate are taken from the first calculation, so those aren't checked.", "levels_above_valence_band": {"(+1/−1)": {"VASP_eV": 0.6, "dft_eV": 0.6, "difference_as_percent_of_the_gap": 0.0}}, "formation_energy_from_the_elements_in_mid_gap": {"VASP_eV": -2.15, "dft_eV": -2.15, "difference_as_percent": 0.3}, "search_by_charge": {"+1": "It found no state more than 0.05 eV lower.", "−1": "It found no state more than 0.05 eV lower."}}}, "HSE06": {"method": {"name": "HSE06 supercell at one k-point, with the atoms relaxed from where r²SCAN+rVV10 left them after a search in PBEsol, and corrected for its size, with r²SCAN+rVV10's changes of energy in a larger supercell of 100 atoms at four k-points", "program": "Our DFT code, after the semilocal runs in VASP 6.6.1, with our own scripts for the search, the relaxations and the size correction", "known_error": "As it's run here, 19 levels of single donors were 0.10 eV from measured ones on average, or 32% of their mean depth. It gave no value for 1 more, which may be the harder ones. For impurities of all sorts it missed our pass mark in Ge, since it lacked over a fifth of the levels and it often mistook the change from one guest to another: 30 levels were 24% of the gap off on average, and mostly too high. The tests of the method as it's run here weren't blind: the calculation, and our rules for which values count, were refined after results on those cases had been seen, though nothing was fitted to them. With an earlier build of VASP, no larger supercell and the atoms held, a blind test missed our pass mark on 20 donors, whose depths were 0.13 eV from measured ones on average (59% of the mean depth)."}, "values": {"host_band_gap_eV": 1.02, "stable_charges": [1, -1], "transition_levels": [{"charges": "+1/-1", "above_valence_band_eV": 0.58, "below_conduction_band_eV": 0.44}]}}, "DD-RSH-CAM": {"method": {"name": "DD-RSH-CAM supercell at one k-point, with the atoms relaxed from where r²SCAN+rVV10 left them after a search in PBEsol, and corrected for its size, with r²SCAN+rVV10's changes of energy in a larger supercell of 100 atoms at four k-points", "program": "Our DFT code, after the semilocal runs in VASP 6.6.1, with our own scripts for the search, the relaxations and the size correction", "known_error": "As it's run here, 20 levels of single donors were 0.15 eV from measured ones on average, or 50% of their mean depth, and mostly too deep. For impurities of all sorts it missed our pass mark in Ge, since it lacked over a fifth of the levels and it often mistook the change from one guest to another: 30 levels were 23% of the gap off on average, and mostly too high. The tests of the method as it's run here weren't blind: the calculation, and our rules for which values count, were refined after results on those cases had been seen, though nothing was fitted to them. With an earlier build of VASP, no larger supercell and the atoms held, a blind test missed our pass mark on 17 donors, whose depths were 0.19 eV from measured ones on average (79% of the mean depth)."}, "values": {"host_band_gap_eV": 0.94, "stable_charges": [1, -1], "transition_levels": [{"charges": "+1/-1", "above_valence_band_eV": 0.59, "below_conduction_band_eV": 0.35}]}}}, "formation_energy_from_the_elements_in_mid_gap": {"about": "The guest comes from its element at 0 K, and any atom that it replaces returns to its own, so no compound limits their chemical potentials. The Fermi level is in the middle of HSE06's gap, and each method has its own lowest charge there. The elements have r²SCAN's structures and magnetic orders in each method, but for weak moments and moves worth under 0.05 eV, and any change that r²SCAN found in a larger supercell is added in each. Unless it's noted otherwise, the r²SCAN and rev-vdW-DF2 values are VASP's, shifted by our DFT code's difference from it on single points in r²SCAN. The HSE06 value comes from the same code and supercells as its levels, with no dispersion forces. The rev-vdW-DF2 value comes from single points in VASP on r²SCAN's structures and spins, at each charge within 0.5 eV of the lowest in r²SCAN. HSE06's and rev-vdW-DF2's formation energies haven't been checked against measurements.", "r²SCAN+rVV10": {"program": "VASP, shifted towards our DFT code", "charge": 1, "energy_eV": -2.15}, "HSE06": {"program": "our DFT code", "charge": 1, "energy_eV": -2.21, "by_charge_with_fermi_level_at_valence_band_top_eV": {"+1": -2.72, "−1": -1.56}}, "rev-vdW-DF2": {"program": "VASP, shifted towards our DFT code", "charge": 1, "energy_eV": -2.02}, "agreement": {"on_the_sign": "they agree", "spread_eV": 0.19, "spread_as_percent_of_the_mean_size": 9}}, "explaining_quantities": {"about": "These are for the first supercell, and the charges that came out stable, except those whose energy is only an estimate. Each functional relaxes from the last one's structure, and stops once it's predicted to gain under 8 meV more (16 in r²SCAN, after its first step), so distances may be a few hundredths of an Å off its own minimum, or still the last one's. One k-point can split bonds that should be equal, by as much as 6% for a soft centre in a narrow gap, and so a splitting of that size doesn't show a real distortion. A guest's move off its site may be false too. Orbitals are Kohn–Sham ones at the supercell's one k-point, which misses the band edges, and count from that functional's own valence-band top with no correction for the cell's charge, so they aren't transition levels. The nearest atoms needn't all be bonded.", "host_band_edges_on_r²SCAN+rVV10's_structure_with_the_mean_potentials_aligned": {"r²SCAN+rVV10": {"valence_band_top_eV": 0.0, "conduction_band_bottom_eV": 0.74}, "HSE06": {"valence_band_top_eV": -0.15, "conduction_band_bottom_eV": 0.91}}, "host_static_permittivity_in_r²SCAN_principal_values": [13.2, 77.5, 100.7], "r²SCAN+rVV10": {"moments_and_shares": "within VASP's atomic spheres", "nearest_atoms_of_the_replaced_atom_Å": {"As": [2.4, 2.76, 2.76]}, "by_charge": {"+1": {"nearest_atoms_Å": {"As": [1.81, 2.98, 2.99]}, "guest_off_its_site_Å": 0.85, "largest_move_of_a_host_atom_Å": 0.27, "the_cell's_moment_μB": 0, "highest_filled_orbital": {"eV": -0.17, "percent_on_the_guest": 0}, "lowest_empty_orbital": {"eV": 1.01, "percent_on_the_guest": 0}}, "-1": {"nearest_atoms_Å": {"As": [1.83, 2.8, 3.05]}, "guest_off_its_site_Å": 1.03, "largest_move_of_a_host_atom_Å": 0.85, "the_cell's_moment_μB": 0, "highest_filled_orbital": {"eV": -0.22, "percent_on_the_guest": 0}, "lowest_empty_orbital": {"eV": 1.02, "percent_on_the_guest": 0}}}}, "HSE06": {"moments_and_shares": "Hirshfeld's and Voronoi's, in our DFT code", "nearest_atoms_of_the_replaced_atom_Å": {"As": [2.38, 2.75, 2.75]}, "by_charge": {"+1": {"nearest_atoms_Å": {"As": [1.79, 3.02, 3.02]}, "guest_off_its_site_Å": 0.87, "largest_move_of_a_host_atom_Å": 0.27, "the_cell's_moment_μB": 0, "highest_filled_orbital": {"eV": -0.19, "percent_on_the_guest": 0}, "lowest_empty_orbital": {"eV": 1.37, "percent_on_the_guest": 0}}, "-1": {"nearest_atoms_Å": {"As": [1.8, 2.9], "Se": [3.13]}, "guest_off_its_site_Å": 1.01, "largest_move_of_a_host_atom_Å": 0.85, "the_cell's_moment_μB": 0, "highest_filled_orbital": {"eV": -0.27, "percent_on_the_guest": 0}, "lowest_empty_orbital": {"eV": 1.35, "percent_on_the_guest": 1}}}}, "DD-RSH-CAM": {"moments_and_shares": "Hirshfeld's and Voronoi's, in our DFT code", "nearest_atoms_of_the_replaced_atom_Å": {"As": [2.39, 2.76, 2.76]}, "by_charge": {"+1": {"nearest_atoms_Å": {"As": [1.76, 3.03, 3.03]}, "guest_off_its_site_Å": 0.9, "largest_move_of_a_host_atom_Å": 0.27, "the_cell's_moment_μB": 0, "highest_filled_orbital": {"eV": -0.19, "percent_on_the_guest": 0}, "lowest_empty_orbital": {"eV": 1.29, "percent_on_the_guest": 0}}, "-1": {"nearest_atoms_Å": {"As": [1.78, 2.85, 3.08]}, "guest_off_its_site_Å": 1.04, "largest_move_of_a_host_atom_Å": 0.85, "the_cell's_moment_μB": 0, "highest_filled_orbital": {"eV": -0.26, "percent_on_the_guest": 0}, "lowest_empty_orbital": {"eV": 1.28, "percent_on_the_guest": 1}}}}}, "structure": {"host": {"relaxed_in": "r²SCAN+rVV10", "relaxed_by": "our DFT code", "cell": {"a": 13.681, "b": 3.733, "c": 9.505, "beta": 94.74}, "sites": [["As", "4i", 0.1153, 0, 0.4327], ["As", "4i", 0.2954, 0, 0.8623], ["Se", "4i", 0.131, 0, 0.966], ["Se", "4i", 0.2728, 0, 0.3345], ["Se", "4i", 0.4666, 0, 0.7111]], "starting_structure": "a measured one from the Crystallography Open Database"}, "defect_in_r²SCAN+rVV10": {"supercell_vectors_Å": [[-0.808, 0.0, 9.471], [6.841, -9.333, 0.016], [6.841, 9.333, 0.016]], "the_16_nearest_atoms_from_the_guest_by_charge_Å": {"+1": [["As", -1.71, 0.01, 0.6], ["As", 0.03, -1.86, -2.33], ["As", 0.03, 1.88, -2.33], ["Se", -2.48, -1.84, -0.81], ["Se", -2.47, 1.86, -0.8], ["Se", -0.03, -1.84, 2.75], ["Se", -0.03, 1.85, 2.74], ["As", 2.22, -1.84, 1.92], ["As", 2.22, 1.85, 1.91], ["Se", 0.79, -3.66, -0.3], ["Se", 0.8, 3.68, -0.3], ["As", -1.44, -3.7, 0.56], ["Se", -0.84, 0.01, -3.94], ["As", -1.43, 3.72, 0.57], ["Se", 2.38, -1.86, -3.25], ["Se", 2.38, 1.88, -3.25]], "-1": [["As", 0.58, -1.27, 1.18], ["As", 0.66, 2.29, 1.47], ["As", -3.02, 0.33, 0.29], ["Se", -1.57, -1.5, 2.26], ["Se", 1.61, 0.41, 2.74], ["Se", 3.0, 0.35, -1.25], ["As", -1.41, -1.58, -2.7], ["Se", -0.65, -3.36, -0.7], ["Se", -1.59, 2.22, 2.33], ["As", -1.46, 2.15, -2.71], ["Se", 0.92, -1.51, -3.69], ["Se", -0.7, 4.03, -0.68], ["As", -0.83, 0.34, 4.09], ["As", 3.9, -1.52, 0.14], ["Se", 0.88, 2.15, -3.65], ["Se", -3.92, -1.55, -1.1]]}}}, "notes": {"on all the methods": ["Charges from +1 to −1 were calculated, in a supercell of 50 atoms whose images lie 9.5 Å apart. There, at one mean-value k-point, away from Γ, VASP relaxed 76 defect structures with PBEsol, and then, with r²SCAN+rVV10, the best at each charge that the defect held. A relaxation stops, often at its first step in the second functional, once it is predicted to gain under 4 meV more in the first or 8 meV in the second (16 after its first step), and that gain is counted. One that runs out of steps may have up to 50 meV left. The size correction (after Kumagai and Oba) uses a static permittivity of 13 to 101 by axis. Of the structures in PBEsol, 36 began from random distortions on the reported site, at charges of +1, 0 and −1, and three of these came to no usable end. Where PBEsol left other forms near the best there, the lowest few were relaxed in r²SCAN+rVV10 too. Last, two in PBEsol began from the best structure of a nearby charge. That stage, with its finds carried to nearby charges, lowered the first supercell's own state by 0.11 eV at 0 and 0.17 eV at −1. Since the first supercell's size can decide between close structures, one more of them, at a charge of +1, was relaxed in r²SCAN+rVV10 in a larger one too. No clearly lower state came of that. Each of three sites of Se had its own search through the charges. The numbers here are for the site Se2, on which the defect costs least in r²SCAN+rVV10, to within 0.05 eV, at a charge of −1.", "The levels on the other sites are only for information, and are from r²SCAN+rVV10's energies in the first supercell, counted from HSE06's valence-band top. On Se3 it costs 0.10 eV more in mid-gap, and has (+1/−1) at 0.77 eV. On Se1 it costs 0.10 eV more in mid-gap, and has (+1/−1) at 0.71 eV.", "Only the nearest neighbours are listed, so longer bonds may be left out.", "An element's sites are numbered in the order in which the structure lists them.", "Every value leaves out spin–orbit coupling, which in r²SCAN+rVV10 hardly changes the host's gap.", "The host was relaxed with its symmetry kept. On a coarser k-mesh that both codes took, VASP's gap with the supercell's PAW files differs from our DFT code's in HSE06 by −0.013 eV (−1.2%), and in DD-RSH-CAM by +0.009 eV (+0.9%).", "DD-RSH-CAM's share of exact exchange comes from the electronic permittivity in r²SCAN, and wasn't made self-consistent. Fitted to the screening in the random-phase approximation on r²SCAN's bands, its inverse range is 1.22 Å⁻¹.", "The search can still miss a lower structure. In 91 settled defects of a random sample, twelve further random starting structures at each charge that they held lowered the least energy at some Fermi level by over 0.1 eV in 11, in r²SCAN's first supercell. The median of those falls was 0.4 eV (17% of the gap), and the largest 1.9 eV. Counting unstable charges too, 27 of 424 states fell by over 0.1 eV. This record's values include no such further random structures.", "At a charge of 0 and −1, the stage with random starts replaced the search's earlier state, for a gain of under 0.5 eV. That earlier state didn't go on to any larger supercell or hybrid, where it could be the lower. ", "To scale any error here, 0.1 eV is 9.4% of this crystal's gap in HSE06. The tests and other runs of ours that the methods' notes cite mostly used earlier builds of the programs."], "on r²SCAN+rVV10": ["Aligned by the mean electrostatic potential, HSE06's valence-band top lies 0.15 eV below r²SCAN+rVV10's, and its conduction-band bottom 0.17 eV above r²SCAN+rVV10's, whose gap is 0.74 eV with the supercell's settings. Unless it is said below, a deep level stays put while those edges move, so its depth changes by that edge's shift.", "With r²SCAN+rVV10, VASP also relaxed the states that are stable or nearly so in a larger supercell, of 100 atoms whose images lie 13.7 Å apart, and corrected them likewise. That changed their energies by +0.06 eV at +1, +0.04 eV at 0 and 0.00 eV at −1. In that cell they and the perfect crystal were last relaxed with four k-points in place of one, which by itself changed their energies by up to 0.02 eV. The results include those changes, while the structures and the relaxation that follows a capture are the first cell's. Any other charge takes the change of the nearest one that was repeated. Counting from the valence-band top, the first cell alone gave (+1/−1) at 0.63 eV.", "The level (+1/−1) takes more than one electron at once (negative U), and there the charge 0 lies 0.34 eV higher.", "At a charge of +1, it has 1 As at 1.81 Å, where Se had 3 As at 2.42 to 2.75 Å (of which 2 As are now 2.99 Å away), and lies 0.9 Å off the site. At a charge of −1, it has 1 As at 1.83 Å, where Se had 3 As at 2.42 to 2.75 Å (of which 3 As are now 3.05 to 3.75 Å away), and lies 1.0 Å off the site, and one As atom has moved 0.9 Å towards the defect's site.", "At a charge of 0 the defect can capture an electron from the conduction-band bottom, which frees 0.81 eV. The atoms then move, by 10.3 amu^½ Å in mass-weighted distance, and give 0.57 eV to phonons, so the emission peaks at 0.24 eV. Of that relaxation, 0.08 eV is the correction for the cell's size, mostly for the ions' polarisation beyond it. The motion and its forces are only those within the cell. The two states' parabolas cross 0.03 eV up, which is the classical barrier to capture without light. Any error in HSE06's gap passes into these energies. This capture is at the level (0/−1), 0.25 eV above the valence-band top and 0.81 eV below the conduction-band bottom. That isn't among the levels above, since the state at a charge of 0 misses being stable by 0.34 eV where it comes nearest. In that state, with one unpaired electron and 58% of the atoms' spin on one As and one Se, it has 1 As at 1.84 Å, where Se had 3 As at 2.42 to 2.75 Å (of which 3 As are now 3.44 to 3.72 Å away), and lies 1.0 Å off the site, and one As atom has moved 0.7 Å away from the defect's site. With the atoms held, the captured electron's level lies near its band as the supercell's own run has that, which needn't be at the edge from which these energies count. So it may be mixed with that band's states, which would weaken the forces, and the phonons' energy, the Huang–Rhys factor and any emission's width aren't settled. By these energies so much of what the capture frees goes to phonons that it would hardly give light, so its peak is only for information. In our tests of an earlier version of this method in GaN, emission peaks were 0.15 to 0.9 eV too low, or 4 to 26% of its gap.", "F₂ is taken as no richer than at 1000 K and 1 bar, and all else is at 0 K.", "The chemical potentials rest on energies at 0 K in r²SCAN+rVV10, by our DFT code, of the elements, the host and any competing phases, each relaxed within its symmetry and searched for lower magnetic states in small cells. Those phases were picked from lists of known and predicted crystals by earlier calculations and learned potentials' estimates, so one may have been missed. Unmeasured cells that seem to be only the host with a little of the guest weren't counted.", "The potentials depend on a compound that is made of molecules, and is counted as a solid at 0 K. If it's a gas in a real growth, the defect's cost could differ by an eV or more.", "By these energies, which may misrank them, this crystal lies at least 14 meV per atom above another form of its formula. Competing phases that are at least four fifths that formula were raised by as much for that part of their atoms, or that difference would count many times over."], "on HSE06": ["Our DFT code then relaxed the perfect cell and three of the defect's structures in HSE06, on the same lattice but without dispersion forces. The perfect cell's atoms moved by up to 0.04 Å, which gained 0.10 eV, and the defect's structures were given the same moves beforehand. The valence-band top and the gap of 1.02 eV are HSE06's by our DFT code for the crystal's own cell, whose atoms were relaxed likewise, but on a k-mesh and with its symmetry kept. That narrowed the gap by 0.04 eV.", "At each structure's end our DFT code searched for a lower electronic state, with the net spin free. The atoms were held in that search, so it can miss a state that is lower only once they have moved. For the states that count it found none more than 0.03 eV lower.", "With r²SCAN+rVV10, VASP also relaxed the states that are stable or nearly so in a larger supercell, of 100 atoms whose images lie 13.7 Å apart, and corrected them likewise. That changed their energies by +0.06 eV at +1, +0.04 eV at 0 and 0.00 eV at −1. In that cell they and the perfect crystal were last relaxed with four k-points in place of one, which by itself changed their energies by up to 0.02 eV. HSE06 wasn't run in that cell, and its energies at those charges are given the same changes. Any other charge takes the change of the nearest one that was repeated.", "As the Fermi level rises through the gap, the defect's charge goes from +1 to −1. (+1/−1) lies 0.58 eV above the valence-band top and 0.44 eV below the conduction-band bottom. It takes more than one electron at once (negative U), and there the charge 0 lies 0.40 eV higher.", "Counting from the valence-band top, the study from r²SCAN+rVV10's energies, in HSE06's gap of 1.06 eV on r²SCAN's structure, has (+1/−1) at 0.60 eV.", "At a charge of +1, it has 1 As at 1.79 Å, where Se had 3 As at 2.40 to 2.74 Å (of which 2 As are now 3.02 Å away), and lies 0.9 Å off the site. At a charge of −1, it has 1 As at 1.80 Å, where Se had 3 As at 2.40 to 2.74 Å (of which 3 As are now 3.13 to 3.71 Å away), and lies 1.0 Å off the site, and one As atom has moved 0.8 Å towards the defect's site.", "The defect's own relaxation in HSE06 gained 0.02 eV at +1, 0.09 eV at 0 and 0.11 eV at −1.", "The following capture's numbers are only for information, and aren't settled, since one of its two states isn't counted as stable. At a charge of 0 the defect can capture an electron from the conduction-band bottom, which frees 0.84 eV. The atoms then move, by 9.8 amu^½ Å in mass-weighted distance, and give 0.71 eV to phonons, so the emission peaks at 0.13 eV. Of that relaxation, 0.09 eV is the correction for the cell's size, mostly for the ions' polarisation beyond it. The motion and its forces are only those within the cell. By the forces that set off that motion, the phonons' mean energy is 13 meV, and so the Huang–Rhys factor is 53. That makes the band 0.23 eV wide at half its height in the cold, and 0.46 eV at 300 K. The two states' parabolas cross 0.01 eV up, which is the classical barrier to capture without light. Any error in HSE06's gap passes into these energies. This capture is at the level (0/−1), 0.18 eV above the valence-band top and 0.84 eV below the conduction-band bottom. That isn't among the levels above, since the state at a charge of 0 misses being stable by 0.40 eV where it comes nearest. In that state, with one unpaired electron and 40% of the atoms' spin on one As, it has 1 As at 1.80 Å, where Se had 3 As at 2.40 to 2.74 Å (of which 3 As are now 3.41 to 3.66 Å away), and lies 1.0 Å off the site, and one As atom has moved 0.8 Å away from the defect's site."], "on DD-RSH-CAM": ["Our DFT code then relaxed the perfect cell and three of the defect's structures in DD-RSH-CAM, on the same lattice but without dispersion forces. The perfect cell's atoms moved by up to 0.04 Å, which gained 0.06 eV, and the defect's structures were given the same moves beforehand. The valence-band top and the gap of 0.94 eV are DD-RSH-CAM's by our DFT code for the crystal's own cell, whose atoms were relaxed likewise, but on a k-mesh and with its symmetry kept. That narrowed the gap by 0.02 eV. DD-RSH-CAM's share of exact exchange falls from 100% at short range to 6% at long range, which is the inverse of the crystal's electronic permittivity, and is half way between at 0.4 Å.", "At each structure's end our DFT code searched for a lower electronic state, with the net spin free. The atoms were held in that search, so it can miss a state that is lower only once they have moved. For the states that count it found none more than 0.03 eV lower.", "With r²SCAN+rVV10, VASP also relaxed the states that are stable or nearly so in a larger supercell, of 100 atoms whose images lie 13.7 Å apart, and corrected them likewise. That changed their energies by +0.06 eV at +1, +0.04 eV at 0 and 0.00 eV at −1. In that cell they and the perfect crystal were last relaxed with four k-points in place of one, which by itself changed their energies by up to 0.02 eV. DD-RSH-CAM wasn't run in that cell, and its energies at those charges are given the same changes. Any other charge takes the change of the nearest one that was repeated.", "As the Fermi level rises through the gap, the defect's charge goes from +1 to −1. (+1/−1) lies 0.59 eV above the valence-band top and 0.35 eV below the conduction-band bottom. It takes more than one electron at once (negative U), and there the charge 0 lies 0.35 eV higher by a hydrogen-like estimate.", "Counting from the valence-band top, the study from r²SCAN+rVV10's energies, in HSE06's gap of 1.1 eV, has (+1/−1) at 0.60 eV. That puts (+1/−1) 0.46 eV below HSE06's conduction-band bottom.", "At a charge of +1, it has 1 As at 1.76 Å, where Se had 3 As at 2.41 to 2.75 Å (of which 2 As are now 3.03 Å away), and lies 0.9 Å off the site. At a charge of −1, it has 1 As at 1.78 Å, where Se had 3 As at 2.41 to 2.75 Å (of which 3 As are now 3.08 to 3.77 Å away), and lies 1.0 Å off the site, and one As atom has moved 0.8 Å towards the defect's site.", "The defect's own relaxation in DD-RSH-CAM gained 0.04 eV at +1, 0.06 eV at 0 and 0.06 eV at −1."]}, "run_times": ["HSE06 single point, with a search for lower states, in our DFT code, 2 runs (50 atoms): 226 to 1,119 s each on 8 vCPUs (Intel Xeon).", "HSE06 relaxation, with a search for lower states, in our DFT code, 6 runs (50 atoms): 401 to 3,227 s each on 8 vCPUs (AMD EPYC, Intel Xeon).", "HSE06 band edges of the host in our DFT code, 2 runs (10 atoms): 165 to 214 s each on 16 vCPUs (Intel Xeon).", "HSE06 relaxation of the host's own cell in our DFT code (10 atoms): 69 s on 8 vCPUs (AMD EPYC).", "DD-RSH-CAM single point, with a search for lower states, in our DFT code (50 atoms): 739 s on 8 vCPUs (Intel Xeon).", "DD-RSH-CAM relaxation, with a search for lower states, in our DFT code, 4 runs (50 atoms): 949 to 2,017 s each on 8 vCPUs (AMD EPYC, Intel Xeon).", "DD-RSH-CAM band edges of the host in our DFT code, 2 runs (10 atoms): 135 to 154 s each on 16 vCPUs (Intel Xeon).", "DD-RSH-CAM relaxation of the host's own cell in our DFT code (10 atoms): 66 s on 8 vCPUs (AMD EPYC).", "HSE06 single point of a reference in our DFT code, 2 runs (2 to 3 atoms): 5 to 26 s each on 8 vCPUs (AMD EPYC).", "r²SCAN+rVV10 single point, with a search for lower states, in our DFT code, 3 runs (50 atoms): 79 to 81 s each on 8 vCPUs (Intel Xeon).", "r²SCAN+rVV10 single point of a reference in our DFT code, 2 runs (2 to 3 atoms): 4 to 11 s each on 8 vCPUs (AMD EPYC, Intel Xeon)."]}